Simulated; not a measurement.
{"series": "Ions by the loss of X from Ga(NHMe2)X3, in the gas", "what_changes": "the ligand X", "about": "These values are gathered from the members' own records, and the series may have further members that aren't given here. A pair of members is compared in the methods that have both. The methods disagree on it if two put it in opposite orders, each by more than any stated margin, and it's otherwise too close to tell if one is within that margin. Signs are counted likewise. A percentage is null where the mean size is within the margin. Agreement between methods doesn't show that they're right.", "quantities": [{"quantity": "the threshold at 0 K of dissociative attachment, with the electron on what is lost, in eV"}, {"quantity": "the threshold at 0 K of dissociative ionisation, in eV", "methods_and_checks": ["A threshold is the least energy that an electron has to bring for the parts at rest, with no barrier or resonance calculated, and a negative one means that the step gives out energy. Single points in PySCF, in a triple-zeta basis with diffuse functions (quadruple zeta for CCSD(T)), on ωB97X-D3(BJ) structures, with a shared spin–orbit shift and, unless the value is vertical, zero-point energy. A member may never have been made. Each ion has the lowest form that any start reached. Other isomers weren't searched for, and may lie lower. The check that follows covers only the members that are marked as within it. On 16 measured thresholds of dissociative ionisation (of halomethanes, three hydrides and three carbonyls), ωB97M-V is off by a mean of 0.25 eV (2.1%), which passes the limit of 3% that was set beforehand, as do its trends."], "members": [{"member": "e⁻ + GaH3(NHMe2) → GaH2(NHMe2)⁺ + H + 2 e⁻ (X = H)", "ωB97M-V": 8.9, "PBE0-D3(BJ)": 8.81, "r²SCAN-D4": 8.94, "B2GP-PLYP-D3(BJ)": 8.79, "CCSD(T)": 8.94}, {"member": "e⁻ + GaMe3(NHMe2) → GaMe2(NHMe2)⁺ + CH3 + 2 e⁻ (X = Me)", "ωB97M-V": 8.09, "PBE0-D3(BJ)": 7.98, "r²SCAN-D4": 7.91, "B2GP-PLYP-D3(BJ)": 8.0, "CCSD(T)": 8.15}, {"member": "e⁻ + GaF3(NHMe2) → GaF2(NHMe2)⁺ + F + 2 e⁻ (X = F)", "ωB97M-V": 12.46, "PBE0-D3(BJ)": 12.33, "r²SCAN-D4": 12.5, "B2GP-PLYP-D3(BJ)": 12.47, "CCSD(T)": 12.57}, {"member": "e⁻ + GaCl3(NHMe2) → GaCl2(NHMe2)⁺ + Cl + 2 e⁻ (X = Cl)", "ωB97M-V": 10.92, "PBE0-D3(BJ)": 10.87, "r²SCAN-D4": 10.94, "B2GP-PLYP-D3(BJ)": 10.88, "CCSD(T)": 10.93}, {"member": "e⁻ + GaBr3(NHMe2) → GaBr2(NHMe2)⁺ + Br + 2 e⁻ (X = Br)", "ωB97M-V": 10.09, "PBE0-D3(BJ)": 10.13, "r²SCAN-D4": 10.19, "B2GP-PLYP-D3(BJ)": 10.13, "CCSD(T)": 10.15}], "agreement": {"margin": 0.05, "all methods": {"on_each_member's_sign": {"agree": 5, "disagree": 0}, "on_each_pair's_order": {"agree": 10, "disagree": 0}}, "PBE0-D3(BJ) against ωB97M-V": {"on_each_member's_sign": {"agree": 5, "disagree": 0}, "on_each_pair's_order": {"agree": 10, "disagree": 0}, "mean_difference": -0.068, "mean_absolute_difference_as_percent_of_the_mean_size": 0.8, "mean_absolute_difference_in_changes_between_members_as_percent_of_their_mean_size": 3.7}, "r²SCAN-D4 against ωB97M-V": {"on_each_member's_sign": {"agree": 5, "disagree": 0}, "on_each_pair's_order": {"agree": 10, "disagree": 0}, "mean_difference": 0.004, "mean_absolute_difference_as_percent_of_the_mean_size": 0.8, "mean_absolute_difference_in_changes_between_members_as_percent_of_their_mean_size": 5.4}, "B2GP-PLYP-D3(BJ) against ωB97M-V": {"on_each_member's_sign": {"agree": 5, "disagree": 0}, "on_each_pair's_order": {"agree": 10, "disagree": 0}, "mean_difference": -0.038, "mean_absolute_difference_as_percent_of_the_mean_size": 0.6, "mean_absolute_difference_in_changes_between_members_as_percent_of_their_mean_size": 3.7}, "CCSD(T) against ωB97M-V": {"on_each_member's_sign": {"agree": 5, "disagree": 0}, "on_each_pair's_order": {"agree": 10, "disagree": 0}, "mean_difference": 0.056, "mean_absolute_difference_as_percent_of_the_mean_size": 0.6, "mean_absolute_difference_in_changes_between_members_as_percent_of_their_mean_size": 2.0}}}, {"quantity": "the threshold at 0 K of dissociative attachment, with the electron on what remains, in eV"}]}